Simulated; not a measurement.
{"formula": "Y4Pt3", "space_group": "R-3", "property": "optical response and colour of a metal", "method": {"name": "r²SCAN", "program": "dft", "known_error": "In our tests on 21 metals, its reflectance near 633 nm missed the measured one by 4 percentage points in the median, but by 19 to 28 in copper, TiN and AuAl₂, and in an earlier test by 38 in VN."}, "notes": ["The spectrum is that of independent particles, without local fields or spin–orbit coupling. The free electrons' damping isn't calculated, but taken as 0.1 eV. The transitions between bands are smeared by 0.1 eV, and their lifetimes, which would smooth peaks and dips, are left out.", "A reflectance is a flat surface's at normal incidence, and the colour is that of its mirror reflection in daylight. They and ε are means over polarisations. The film is free-standing and has that mean ε, and the sunlight is AM1.5G. The sphere is far smaller than the wavelength, and a value for a range is a mean over photon energy. The dip is the lowest clear local minimum from 390 to 750 nm, and its place is only rough.", "The lowest plasmon is taken as the first energy at which ε₁ rises through zero with an ε₂ under 2, or under 5 if that zero is sharp. The strongest peak of energy loss can lie far higher. Over 8 eV ε₁ often grazes zero, so the plasmon can be many eV wide, and another zero could have counted. Its energy hasn't been tested against measurement."], "values": {"unscreened_plasma_energy_of_free_electrons_eV": 2.13, "least_unscreened_plasma_energy_over_polarisations_eV": 2.04, "polarisation_of_plasmon_and_onset": "none, as they are those of the mean ε", "lowest_plasmon_eV": 11.89, "interband_onset_eV": null, "reflectance_percent": {"450 nm": 43, "550 nm": 54, "633 nm": 58, "650 nm": 59}, "permittivity_at_633_nm": {"ε1": -5.6, "ε2": 16}, "dip_in_reflectance": {"wavelength_nm": 400, "reflectance_percent": 34}, "interband_ε2": {"0.5 eV": 70, "0.75 eV": 54, "1 eV": 45, "1.25 eV": 33, "1.5 eV": 25, "2 eV": 15, "3 eV": 7.3, "5 eV": 8.9}, "plasmonic_quality_−ε1/ε2_at_633_nm": 0.36, "colour_CIELAB": {"L*": 78, "a*": -1, "b*": 11, "C*": 11}, "sunlight_absorbed_by_an_opaque_piece_percent": 42, "daylight_through_a_10_nm_film_percent": 32, "width_of_hyperbolic_range_eV": 0.0, "absorption_of_a_small_sphere_in_water_um2_per_um3": {"400 to 700 nm": 23, "700 to 1350 nm": 5.0}, "mean_interband_ε2_from_800_to_2500_nm": 44}, "structure": {"cell": {"a": 12.105, "c": 7.733}, "sites": [["Y", "3a", 0, 0, 0], ["Y", "3b", 0, 0, 0.5], ["Y", "18f", 0.0301, 0.4511, 0.2995], ["Pt", "18f", 0.0418, 0.2128, 0.26]], "relaxed_in": "r²SCAN", "starting_structure": "a calculated one from the Alexandria database"}, "ground_state": {"method": "r²SCAN", "program": "dft", "energy_above_hull_meV_per_atom": 33, "magnetic_order": "none"}, "notes_on_the_results": {"notes": ["The free electrons' plasma energy is 2.13 eV (2.2 across c and 2.0 along c). The mean ε₁ first rises through zero at 0.12 eV, but with an ε₂ of 330 that is too damped to count as a plasmon. The lowest zero that is sharp, or has little loss, is the plasmon at 11.89 eV.", "Up to 8 eV, the mean ε₂ of the transitions between bands has a local peak of 11 at 4.0 eV. It is already over 1 at 0.3 eV, the lowest energy that is looked at, so no onset is given. A clear window, in which it stays under 1 just above the plasmon, is looked for only where the plasmon lies under 5 eV.", "Between 0.5 and 5 eV, a small sphere of it in water absorbs with its most prominent peak at 2.88 eV, where its cross-section for each volume is 35 μm² per μm³ and ε is −0.09 + 7.2i for the polarisation that absorbs most. By 5 eV that cross-section has risen further, to 58. The sphere's plasmon needs ε₁ near −3.5 and a small ε₂.", "From 0.76 eV to 1.07 eV, ε₁ is negative for one polarisation and positive for another, and that is the widest of several such stretches. But to count as hyperbolic it has to be larger in size than ε₂ in both, and no such range is 0.05 eV wide. Within that stretch it comes nearest at 0.97 eV, where ε is −6.0 + 49i across c and 5.1 + 41i along c.", "The remaining notes are on the crystal's structure and ground state.", "Spin–orbit coupling takes the ground state's density of states at the Fermi level from 0.61 to 0.49 per eV per atom."]}, "run_times": {"this_property": ["r²SCAN single point with independent-particle optics (14 atoms, 6×6×6 k-mesh, 262 bands, k·p interpolation between the k-points): 78 s on 16 vCPUs (AMD EPYC)."]}}